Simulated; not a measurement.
{"material": "amorphous Sm₀.₇Si₀.₃O₁.₆₅ on 4H-SiC", "family": "amorphous insulators on GaN and silicon carbide", "design": {"channel": "4H-SiC", "host": "Sm", "guest": "Si", "share": 0.3, "nitrogen": 0}, "what": "one periodic stack of amorphous Sm₀.₇Si₀.₃O₁.₆₅ and 4H-SiC(0001), with two interfaces", "formula": "Sm26C120H24O73Si131", "method": "Quenched from the melt with the learned potential PET-MAD, and partly relaxed in r²SCAN (our DFT code) with the channel's inner planes held. The barriers use this stack's line-up, HSE06 edges for the channel, and dielectric-dependent PBE0 edges for the vibrating glass. The channel is two mirrored halves, whose backs are capped with hydrogen and face each other across a gap.", "check_against_measurements": {"summary": "Barriers for holes were compared with 18 photoemission values from three groups, mostly of simple oxides on GaN. A change of insulator within one group's values was 0.63 eV off, against 1.03 eV for predicting no change, but among the metal oxides alone it was hardly better than predicting no change. Barriers for electrons failed the same check (1.6 eV off, no better than no change), and oxynitrides, the interface's own dipole and the other properties are unchecked.", "properties": {"barrier for holes": {"bar": "missed, with an error in a change of 0.63 eV, where 0.5 was allowed and predicting no change gives 1.03", "least_change_taken_as_resolved": "0.65 eV"}}, "failed": {"barrier for electrons": "an error in a change of 1.63 eV, against a bar of 0.50 and 1.60 for predicting no change"}}, "known_limit": "Against 12 measured cases on GaN and SiC, ten of this method's conduction edges were within about 0.8 eV, as often high as low. MgO's was about 3 eV too low, and that of an oxide of Al and Ti 1.5 eV too high. So a change in the barrier for electrons between insulators was no better than predicting none. Where our DFT code holds a lanthanide's 4f shell in the core, it uses pslibrary's PAW files with an added f projector. That projector was set by agreement with VASP, so a repeat in VASP isn't wholly independent.", "caveats": ["The learned potential treated Sm as Y. DFT has Sm with its 4f shell in the core, so the edges leave out any 4f levels.", "By our own rule, a cell is partly crystallised if its cations' strongest Bragg peak is over half a perfect crystal's. Glassy ones have 0.15 to 0.4 of it, and some lie between.", "The hybrid's gaps of these glasses can miss those of real films by about 2 eV either way. Silica's is 9.9 eV against a measured 8.9 (Afanas'ev and Stesmans, 2000), and MgO's barriers on GaN are 2.3 eV for holes and 0.1 for electrons, against a measured 1.2 and 2.8 (Supardan and colleagues, 2019)."], "quench_ps": 13.8, "partly_crystallised": false, "strongest_bragg_peak_of_the_cations": 0.229, "barriers_ev": {"electrons": 0.282, "holes": 2.685}, "r2scan_gap_at_one_k_point_ev": 2.841, "largest_force_left_ev_angstrom": 0.093, "structure_from_learned_potential": {"lattice_angstrom": [[9.228, 5.328, 0.0], [-9.228, 5.328, 0.0], [0.0, 0.0, 46.363]], "sites_fractional": [["Si", 0.0034, 0.5025, 0.5924], ["Si", 0.1679, 0.8375, 0.5906], ["Si", 0.9936, 0.0007, 0.5904], ["Si", 0.1632, 0.3315, 0.5899], ["Si", 0.3324, 0.6709, 0.5907], ["Si", 0.3317, 0.1716, 0.5913], ["Si", 0.4959, 0.5016, 0.5911], ["Si", 0.6647, 0.8345, 0.5929], ["Si", 0.5054, 0.0079, 0.5914], ["Si", 0.6646, 0.3378, 0.5914], ["Si", 0.8339, 0.6676, 0.5923], ["Si", 0.8327, 0.1734, 0.5913], ["C", 0.166, 0.6696, 0.5775], ["C", 0.335, 0.0054, 0.5783], ["C", 0.1638, 0.1661, 0.5772], ["C", 0.3294, 0.5013, 0.5777], ["C", 0.5004, 0.8363, 0.5781], ["C", 0.4974, 0.3357, 0.5776], ["C", 0.6668, 0.6685, 0.5786], ["C", 0.8288, 0.0025, 0.5779], ["C", 0.6679, 0.1729, 0.5772], ["C", 0.8359, 0.503, 0.5785], ["C", 0.9988, 0.8351, 0.578], ["C", 0.0007, 0.3364, 0.5775], ["Si", 0.1662, 0.6669, 0.5368], ["Si", 0.3339, 0.0013, 0.5371], ["Si", 0.1662, 0.1665, 0.5365], ["Si", 0.3325, 0.5002, 0.5368], ["Si", 0.5005, 0.8339, 0.5372], ["Si", 0.4996, 0.3335, 0.5369], ["Si", 0.667, 0.6671, 0.5374], ["Si", 0.8319, 0.0001, 0.5371], ["Si", 0.6669, 0.1677, 0.5369], ["Si", 0.834, 0.5007, 0.5374], ["Si", 0.9994, 0.8331, 0.537], ["Si", 0.9999, 0.3339, 0.5368], ["C", 0.1667, 0.5, 0.5233], ["C", 0.3333, 0.8333, 0.5233], ["C", 0.1667, 1.0, 0.5233], ["C", 0.3333, 0.3333, 0.5233], ["C", 0.5, 0.6667, 0.5233], ["C", 0.5, 0.1667, 0.5233], ["C", 0.6667, 0.5, 0.5233], ["C", 0.8333, 0.8333, 0.5233], ["C", 0.6667, 1.0, 0.5233], ["C", 0.8333, 0.3333, 0.5233], ["C", 0.0, 0.6667, 0.5233], ["C", 0.0, 0.1667, 0.5233], ["Si", 0.1667, 0.5, 0.4825], ["Si", 0.3333, 0.8333, 0.4825], ["Si", 0.1667, 1.0, 0.4825], ["Si", 0.3333, 0.3333, 0.4825], ["Si", 0.5, 0.6667, 0.4825], ["Si", 0.5, 0.1667, 0.4825], ["Si", 0.6667, 0.5, 0.4825], ["Si", 0.8333, 0.8333, 0.4825], ["Si", 0.6667, 1.0, 0.4825], ["Si", 0.8333, 0.3333, 0.4825], ["Si", 0.0, 0.6667, 0.4825], ["Si", 0.0, 0.1667, 0.4825], ["C", 0.1667, 0.6667, 0.4689], ["C", 0.3333, 0.0, 0.4689], ["C", 0.1667, 0.1667, 0.4689], ["C", 0.3333, 0.5, 0.4689], ["C", 0.5, 0.8333, 0.4689], ["C", 0.5, 0.3333, 0.4689], ["C", 0.6667, 0.6667, 0.4689], ["C", 0.8333, 0.0, 0.4689], ["C", 0.6667, 0.1667, 0.4689], ["C", 0.8333, 0.5, 0.4689], ["C", 0.0, 0.8333, 0.4689], ["C", 0.0, 0.3333, 0.4689], ["Si", 0.1667, 0.6667, 0.4281], ["Si", 0.3333, 0.0, 0.4281], ["Si", 0.1667, 0.1667, 0.4281], ["Si", 0.3333, 0.5, 0.4281], ["Si", 0.5, 0.8333, 0.4281], ["Si", 0.5, 0.3333, 0.4281], ["Si", 0.6667, 0.6667, 0.4281], ["Si", 0.8333, 0.0, 0.4281], ["Si", 0.6667, 0.1667, 0.4281], ["Si", 0.8333, 0.5, 0.4281], ["Si", 0.0, 0.8333, 0.4281], ["Si", 0.0, 0.3333, 0.4281], ["C", 1.0, 0.5, 0.4147], ["C", 0.1667, 0.8333, 0.4147], ["C", 0.0, 0.0, 0.4147], ["C", 0.1667, 0.3333, 0.4147], ["C", 0.3333, 0.6667, 0.4147], ["C", 0.3333, 0.1667, 0.4147], ["C", 0.5, 0.5, 0.4147], ["C", 0.6667, 0.8333, 0.4147], ["C", 0.5, 1.0, 0.4147], ["C", 0.6667, 0.3333, 0.4147], ["C", 0.8333, 0.6667, 0.4147], ["C", 0.8333, 0.1667, 0.4147], ["Si", 1.0, 0.5, 0.3739], ["Si", 0.1667, 0.8333, 0.3739], ["Si", 0.0, 0.0, 0.3739], ["Si", 0.1667, 0.3333, 0.3739], ["Si", 0.3333, 0.6667, 0.3739], ["Si", 0.3333, 0.1667, 0.3739], ["Si", 0.5, 0.5, 0.3739], ["Si", 0.6667, 0.8333, 0.3739], ["Si", 0.5, 1.0, 0.3739], ["Si", 0.6667, 0.3333, 0.3739], ["Si", 0.8333, 0.6667, 0.3739], ["Si", 0.8333, 0.1667, 0.3739], ["C", 0.1667, 0.6667, 0.3602], ["C", 0.3333, 0.0, 0.3602], ["C", 0.1667, 0.1667, 0.3602], ["C", 0.3333, 0.5, 0.3602], ["C", 0.5, 0.8333, 0.3602], ["C", 0.5, 0.3333, 0.3602], ["C", 0.6667, 0.6667, 0.3602], ["C", 0.8333, 0.0, 0.3602], ["C", 0.6667, 0.1667, 0.3602], ["C", 0.8333, 0.5, 0.3602], ["C", 0.0, 0.8333, 0.3602], ["C", 0.0, 0.3333, 0.3602], ["H", 0.1667, 0.6667, 0.3372], ["H", 0.3333, 0.0, 0.3372], ["H", 0.1667, 0.1667, 0.3372], ["H", 0.3333, 0.5, 0.3372], ["H", 0.5, 0.8333, 0.3372], ["H", 0.5, 0.3333, 0.3372], ["H", 0.6667, 0.6667, 0.3372], ["H", 0.8333, 0.0, 0.3372], ["H", 0.6667, 0.1667, 0.3372], ["H", 0.8333, 0.5, 0.3372], ["H", 0.0, 0.8333, 0.3372], ["H", 0.0, 0.3333, 0.3372], ["Si", 0.006, 0.5032, 0.0001], ["Si", 0.1699, 0.8359, 0.0001], ["Si", 0.9981, 0.0049, 0.9985], ["Si", 0.1722, 0.3382, 0.001], ["Si", 0.3359, 0.6693, 0.0005], ["Si", 0.3318, 0.1697, 0.0015], ["Si", 0.511, 0.5061, 0.9998], ["Si", 0.6708, 0.8408, 0.9974], ["Si", 0.5018, 0.0057, 1.0], ["Si", 0.6662, 0.3316, 0.0], ["Si", 0.8409, 0.6776, 0.999], ["Si", 0.8387, 0.1721, 0.0009], ["C", 0.169, 0.6689, 0.0141], ["C", 0.3356, 0.0038, 0.0139], ["C", 0.1651, 0.1695, 0.0137], ["C", 0.3403, 0.5038, 0.0135], ["C", 0.5017, 0.8375, 0.0121], ["C", 0.5029, 0.3354, 0.0138], ["C", 0.6725, 0.6745, 0.0129], ["C", 0.8345, 0.0034, 0.0136], ["C", 0.6692, 0.1694, 0.0139], ["C", 0.8353, 0.5023, 0.0114], ["C", 0.0048, 0.8408, 0.0133], ["C", 0.0057, 0.3385, 0.0142], ["Si", 0.1669, 0.6669, 0.0545], ["Si", 0.3337, 0.0004, 0.0544], ["Si", 0.1656, 0.1667, 0.0544], ["Si", 0.3347, 0.5006, 0.0543], ["Si", 0.5005, 0.8341, 0.0537], ["Si", 0.5008, 0.3337, 0.0544], ["Si", 0.6679, 0.6688, 0.0537], ["Si", 0.8335, 0.9999, 0.054], ["Si", 0.6667, 0.167, 0.0545], ["Si", 0.8336, 0.5003, 0.0536], ["Si", 0.0005, 0.835, 0.0539], ["Si", 0.0012, 0.3342, 0.0546], ["C", 0.1667, 0.5, 0.0678], ["C", 0.3333, 0.8333, 0.0678], ["C", 0.1667, 1.0, 0.0678], ["C", 0.3333, 0.3333, 0.0678], ["C", 0.5, 0.6667, 0.0678], ["C", 0.5, 0.1667, 0.0678], ["C", 0.6667, 0.5, 0.0678], ["C", 0.8333, 0.8333, 0.0678], ["C", 0.6667, 1.0, 0.0678], ["C", 0.8333, 0.3333, 0.0678], ["C", 0.0, 0.6667, 0.0678], ["C", 0.0, 0.1667, 0.0678], ["Si", 0.1667, 0.5, 0.1086], ["Si", 0.3333, 0.8333, 0.1086], ["Si", 0.1667, 1.0, 0.1086], ["Si", 0.3333, 0.3333, 0.1086], ["Si", 0.5, 0.6667, 0.1086], ["Si", 0.5, 0.1667, 0.1086], ["Si", 0.6667, 0.5, 0.1086], ["Si", 0.8333, 0.8333, 0.1086], ["Si", 0.6667, 1.0, 0.1086], ["Si", 0.8333, 0.3333, 0.1086], ["Si", 0.0, 0.6667, 0.1086], ["Si", 0.0, 0.1667, 0.1086], ["C", 0.1667, 0.6667, 0.1222], ["C", 0.3333, 0.0, 0.1222], ["C", 0.1667, 0.1667, 0.1222], ["C", 0.3333, 0.5, 0.1222], ["C", 0.5, 0.8333, 0.1222], ["C", 0.5, 0.3333, 0.1222], ["C", 0.6667, 0.6667, 0.1222], ["C", 0.8333, 0.0, 0.1222], ["C", 0.6667, 0.1667, 0.1222], ["C", 0.8333, 0.5, 0.1222], ["C", 0.0, 0.8333, 0.1222], ["C", 0.0, 0.3333, 0.1222], ["Si", 0.1667, 0.6667, 0.1629], ["Si", 0.3333, 0.0, 0.1629], ["Si", 0.1667, 0.1667, 0.1629], ["Si", 0.3333, 0.5, 0.1629], ["Si", 0.5, 0.8333, 0.1629], ["Si", 0.5, 0.3333, 0.1629], ["Si", 0.6667, 0.6667, 0.1629], ["Si", 0.8333, 0.0, 0.1629], ["Si", 0.6667, 0.1667, 0.1629], ["Si", 0.8333, 0.5, 0.1629], ["Si", 0.0, 0.8333, 0.1629], ["Si", 0.0, 0.3333, 0.1629], ["C", 1.0, 0.5, 0.1764], ["C", 0.1667, 0.8333, 0.1764], ["C", 0.0, 0.0, 0.1764], ["C", 0.1667, 0.3333, 0.1764], ["C", 0.3333, 0.6667, 0.1764], ["C", 0.3333, 0.1667, 0.1764], ["C", 0.5, 0.5, 0.1764], ["C", 0.6667, 0.8333, 0.1764], ["C", 0.5, 1.0, 0.1764], ["C", 0.6667, 0.3333, 0.1764], ["C", 0.8333, 0.6667, 0.1764], ["C", 0.8333, 0.1667, 0.1764], ["Si", 1.0, 0.5, 0.2172], ["Si", 0.1667, 0.8333, 0.2172], ["Si", 0.0, 0.0, 0.2172], ["Si", 0.1667, 0.3333, 0.2172], ["Si", 0.3333, 0.6667, 0.2172], ["Si", 0.3333, 0.1667, 0.2172], ["Si", 0.5, 0.5, 0.2172], ["Si", 0.6667, 0.8333, 0.2172], ["Si", 0.5, 1.0, 0.2172], ["Si", 0.6667, 0.3333, 0.2172], ["Si", 0.8333, 0.6667, 0.2172], ["Si", 0.8333, 0.1667, 0.2172], ["C", 0.1667, 0.6667, 0.2308], ["C", 0.3333, 0.0, 0.2308], ["C", 0.1667, 0.1667, 0.2308], ["C", 0.3333, 0.5, 0.2308], ["C", 0.5, 0.8333, 0.2308], ["C", 0.5, 0.3333, 0.2308], ["C", 0.6667, 0.6667, 0.2308], ["C", 0.8333, 0.0, 0.2308], ["C", 0.6667, 0.1667, 0.2308], ["C", 0.8333, 0.5, 0.2308], ["C", 0.0, 0.8333, 0.2308], ["C", 0.0, 0.3333, 0.2308], ["H", 0.1667, 0.6667, 0.2539], ["H", 0.3333, 0.0, 0.2539], ["H", 0.1667, 0.1667, 0.2539], ["H", 0.3333, 0.5, 0.2539], ["H", 0.5, 0.8333, 0.2539], ["H", 0.5, 0.3333, 0.2539], ["H", 0.6667, 0.6667, 0.2539], ["H", 0.8333, 0.0, 0.2539], ["H", 0.6667, 0.1667, 0.2539], ["H", 0.8333, 0.5, 0.2539], ["H", 0.0, 0.8333, 0.2539], ["H", 0.0, 0.3333, 0.2539], ["Sm", 0.8095, 0.3113, 0.881], ["Sm", 0.7846, 0.8752, 0.8077], ["O", 0.8391, 0.6717, 0.6285], ["O", 0.7718, 0.19, 0.6814], ["Sm", 0.8061, 0.0416, 0.9341], ["O", 0.4828, 0.5018, 0.6258], ["O", 0.8158, 0.8222, 0.6777], ["O", 0.5962, 0.778, 0.8708], ["Sm", 0.7445, 0.525, 0.9346], ["Sm", 0.2063, 0.517, 0.6592], ["Sm", 0.3776, 0.932, 0.8122], ["O", 0.2069, 0.2609, 0.8417], ["Sm", 0.8395, 0.8507, 0.7271], ["Si", 0.6042, 0.2843, 0.8295], ["Sm", 0.4097, 0.7982, 0.7297], ["O", 0.0953, 0.0148, 0.7418], ["O", 0.8949, 0.0387, 0.7714], ["O", 0.8935, 0.5227, 0.9031], ["Sm", 0.8178, 0.381, 0.6569], ["O", 0.2625, 0.0494, 0.8332], ["O", 0.8272, 0.2596, 0.7385], ["O", 0.6779, 0.8598, 0.9628], ["O", 0.1559, 0.7647, 0.8069], ["O", 0.3797, 0.9417, 0.764], ["Si", 0.5773, 0.3924, 0.7159], ["O", 0.8472, 0.1871, 0.9665], ["O", 0.781, 0.3979, 0.831], ["O", 0.1776, 0.1649, 0.7908], ["O", 0.4492, 0.1708, 0.9224], ["O", 0.5078, 0.0273, 0.9644], ["O", 0.8549, 0.6891, 0.9643], ["O", 0.5421, 0.8524, 0.8191], ["Sm", 0.3378, 0.0935, 0.8792], ["O", 0.0148, 0.4958, 0.628], ["O", 0.9826, 0.9965, 0.8303], ["O", 0.5617, 0.179, 0.8012], ["O", 0.8387, 0.1875, 0.6264], ["O", 0.5294, 0.5012, 0.9651], ["O", 0.0307, 0.5009, 0.9642], ["Sm", 0.315, 0.4236, 0.8052], ["Sm", 0.6478, 0.6237, 0.6555], ["Si", 0.477, 0.5751, 0.7461], ["Si", 0.0622, 0.1202, 0.763], ["O", 0.398, 0.5769, 0.8412], ["O", 0.1214, 0.434, 0.7953], ["O", 0.2942, 0.3656, 0.6727], ["Sm", 0.5955, 0.5744, 0.8607], ["O", 0.5691, 0.4774, 0.9041], ["O", 0.5146, 0.0152, 0.6262], ["O", 0.3256, 0.6757, 0.6263], ["Sm", 0.1602, 0.9856, 0.939], ["O", 0.0272, 0.5389, 0.6868], ["O", 0.1863, 0.8876, 0.8989], ["Sm", 0.1379, 0.662, 0.8923], ["O", 0.1767, 0.8367, 0.9654], ["O", 0.8683, 0.0551, 0.7082], ["O", 0.7458, 0.6761, 0.8266], ["Sm", 0.0562, 0.4438, 0.7515], ["O", 0.1297, 0.2712, 0.7444], ["Si", 0.0758, 0.6911, 0.704], ["Sm", 0.8225, 0.0228, 0.6564], ["O", 0.8512, 0.7635, 0.772], ["O", 0.916, 0.1862, 0.8937], ["O", 0.361, 0.7109, 0.6849], ["O", 0.5669, 0.1917, 0.8594], ["O", 0.1905, 0.504, 0.9171], ["O", 0.2211, 0.1927, 0.9033], ["Sm", 0.0199, 0.8602, 0.6558], ["O", 0.6672, 0.8323, 0.6287], ["O", 0.6581, 0.4069, 0.7462], ["O", 0.1601, 0.316, 0.6267], ["O", 0.5278, 0.3844, 0.8271], ["O", 0.464, 0.4574, 0.7212], ["Sm", 0.1281, 0.3185, 0.8808], ["O", 0.1728, 0.8417, 0.6261], ["O", 0.4571, 0.2167, 0.7153], ["O", 0.6695, 0.4612, 0.6868], ["Si", 0.5709, 0.1617, 0.9419], ["O", 0.9834, 0.0005, 0.6257], ["Sm", 0.3561, 0.8634, 0.6533], ["O", 0.0497, 0.4669, 0.8632], ["Si", 0.2297, 0.2382, 0.6476], ["O", 0.1845, 0.3611, 0.9642], ["O", 0.654, 0.3151, 0.9627], ["O", 0.3251, 0.5738, 0.749], ["Si", 0.1495, 0.1055, 0.8252], ["O", 0.1342, 0.1027, 0.6705], ["Sm", 0.0745, 0.7873, 0.7654], ["Sm", 0.0269, 0.5365, 0.8189], ["O", 0.9535, 0.7237, 0.7165], ["O", 0.9952, 0.0134, 0.9627], ["Si", 0.1764, 0.5041, 0.9518], ["O", 0.6842, 0.1605, 0.9193], ["O", 0.9403, 0.546, 0.7759], ["O", 0.6634, 0.3484, 0.626], ["O", 0.3168, 0.1728, 0.9666], ["Si", 0.4692, 0.7549, 0.8488], ["Sm", 0.5712, 0.1627, 0.7533], ["Sm", 0.3837, 0.3479, 0.934], ["O", 0.3385, 0.785, 0.8585], ["Si", 0.7754, 0.1348, 0.714], ["O", 0.3167, 0.6473, 0.965], ["Sm", 0.2466, 0.2143, 0.7113], ["Sm", 0.7286, 0.5405, 0.7886], ["O", 0.606, 0.019, 0.723], ["O", 0.16, 0.6844, 0.7333], ["O", 0.5131, 0.5303, 0.7769], ["O", 0.1801, 0.8347, 0.6846], ["O", 0.595, 0.7376, 0.7356], ["O", 0.3177, 0.1836, 0.6273]]}, "structure_after_r2scan": {"lattice_angstrom": [[9.228, 5.328, 0.0], [-9.228, 5.328, 0.0], [0.0, 0.0, 46.363]], "sites_fractional": [["Si", 0.002, 0.4986, 0.5918], ["Si", 0.1702, 0.835, 0.5902], ["Si", 0.9942, 0.9951, 0.5897], ["Si", 0.161, 0.3246, 0.5893], ["Si", 0.3308, 0.6682, 0.5896], ["Si", 0.3312, 0.1665, 0.5902], ["Si", 0.4901, 0.4974, 0.5904], ["Si", 0.6609, 0.8286, 0.5917], ["Si", 0.5057, 0.0073, 0.5907], ["Si", 0.6641, 0.3388, 0.5911], ["Si", 0.8341, 0.6644, 0.5905], ["Si", 0.8318, 0.1682, 0.5907], ["C", 0.1644, 0.6663, 0.577], ["C", 0.3355, 0.0027, 0.5774], ["C", 0.1633, 0.1617, 0.5765], ["C", 0.3256, 0.4975, 0.577], ["C", 0.499, 0.8345, 0.5774], ["C", 0.496, 0.3333, 0.5773], ["C", 0.6642, 0.6634, 0.5781], ["C", 0.8283, 0.9981, 0.5777], ["C", 0.6686, 0.173, 0.5772], ["C", 0.8353, 0.4997, 0.5776], ["C", 0.0001, 0.8317, 0.5773], ["C", 0.9995, 0.3319, 0.5773], ["Si", 0.1657, 0.6662, 0.5366], ["Si", 0.3339, 0.0007, 0.5368], ["Si", 0.1661, 0.1656, 0.5362], ["Si", 0.3316, 0.4994, 0.5365], ["Si", 0.5001, 0.8338, 0.5368], ["Si", 0.4995, 0.3331, 0.5367], ["Si", 0.6662, 0.666, 0.5371], ["Si", 0.8319, 0.9995, 0.5369], ["Si", 0.6672, 0.1681, 0.5368], ["Si", 0.8341, 0.4998, 0.537], ["Si", 0.0, 0.8327, 0.5366], ["Si", 0.9999, 0.3333, 0.5367], ["C", 0.1667, 0.5, 0.5233], ["C", 0.3333, 0.8333, 0.5233], ["C", 0.1667, 1.0, 0.5233], ["C", 0.3333, 0.3333, 0.5233], ["C", 0.5, 0.6667, 0.5233], ["C", 0.5, 0.1667, 0.5233], ["C", 0.6667, 0.5, 0.5233], ["C", 0.8333, 0.8333, 0.5233], ["C", 0.6667, 1.0, 0.5233], ["C", 0.8333, 0.3333, 0.5233], ["C", 0.0, 0.6667, 0.5233], ["C", 0.0, 0.1667, 0.5233], ["Si", 0.1667, 0.5, 0.4825], ["Si", 0.3333, 0.8333, 0.4825], ["Si", 0.1667, 1.0, 0.4825], ["Si", 0.3333, 0.3333, 0.4825], ["Si", 0.5, 0.6667, 0.4825], ["Si", 0.5, 0.1667, 0.4825], ["Si", 0.6667, 0.5, 0.4825], ["Si", 0.8333, 0.8333, 0.4825], ["Si", 0.6667, 1.0, 0.4825], ["Si", 0.8333, 0.3333, 0.4825], ["Si", 0.0, 0.6667, 0.4825], ["Si", 0.0, 0.1667, 0.4825], ["C", 0.1667, 0.6667, 0.4689], ["C", 0.3333, 0.0, 0.4689], ["C", 0.1667, 0.1667, 0.4689], ["C", 0.3333, 0.5, 0.4689], ["C", 0.5, 0.8333, 0.4689], ["C", 0.5, 0.3333, 0.4689], ["C", 0.6667, 0.6667, 0.4689], ["C", 0.8333, 0.0, 0.4689], ["C", 0.6667, 0.1667, 0.4689], ["C", 0.8333, 0.5, 0.4689], ["C", 0.0, 0.8333, 0.4689], ["C", 0.0, 0.3333, 0.4689], ["Si", 0.1667, 0.6667, 0.4281], ["Si", 0.3333, 0.0, 0.4281], ["Si", 0.1667, 0.1667, 0.4281], ["Si", 0.3333, 0.5, 0.4281], ["Si", 0.5, 0.8333, 0.4281], ["Si", 0.5, 0.3333, 0.4281], ["Si", 0.6667, 0.6667, 0.4281], ["Si", 0.8333, 0.0, 0.4281], ["Si", 0.6667, 0.1667, 0.4281], ["Si", 0.8333, 0.5, 0.4281], ["Si", 0.0, 0.8333, 0.4281], ["Si", 0.0, 0.3333, 0.4281], ["C", 1.0, 0.5, 0.4147], ["C", 0.1667, 0.8333, 0.4147], ["C", 0.0, 0.0, 0.4147], ["C", 0.1667, 0.3333, 0.4147], ["C", 0.3333, 0.6667, 0.4147], ["C", 0.3333, 0.1667, 0.4147], ["C", 0.5, 0.5, 0.4147], ["C", 0.6667, 0.8333, 0.4147], ["C", 0.5, 1.0, 0.4147], ["C", 0.6667, 0.3333, 0.4147], ["C", 0.8333, 0.6667, 0.4147], ["C", 0.8333, 0.1667, 0.4147], ["Si", 1.0, 0.5, 0.3739], ["Si", 0.1667, 0.8333, 0.3739], ["Si", 0.0, 0.0, 0.3739], ["Si", 0.1667, 0.3333, 0.3739], ["Si", 0.3333, 0.6667, 0.3739], ["Si", 0.3333, 0.1667, 0.3739], ["Si", 0.5, 0.5, 0.3739], ["Si", 0.6667, 0.8333, 0.3739], ["Si", 0.5, 1.0, 0.3739], ["Si", 0.6667, 0.3333, 0.3739], ["Si", 0.8333, 0.6667, 0.3739], ["Si", 0.8333, 0.1667, 0.3739], ["C", 0.1667, 0.6667, 0.3602], ["C", 0.3333, 0.0, 0.3602], ["C", 0.1667, 0.1667, 0.3602], ["C", 0.3333, 0.5, 0.3602], ["C", 0.5, 0.8333, 0.3602], ["C", 0.5, 0.3333, 0.3602], ["C", 0.6667, 0.6667, 0.3602], ["C", 0.8333, 0.0, 0.3602], ["C", 0.6667, 0.1667, 0.3602], ["C", 0.8333, 0.5, 0.3602], ["C", 0.0, 0.8333, 0.3602], ["C", 0.0, 0.3333, 0.3602], ["H", 0.1667, 0.6667, 0.3372], ["H", 0.3333, 0.0, 0.3372], ["H", 0.1667, 0.1667, 0.3372], ["H", 0.3333, 0.5, 0.3372], ["H", 0.5, 0.8333, 0.3372], ["H", 0.5, 0.3333, 0.3372], ["H", 0.6667, 0.6667, 0.3372], ["H", 0.8333, 0.0, 0.3372], ["H", 0.6667, 0.1667, 0.3372], ["H", 0.8333, 0.5, 0.3372], ["H", 0.0, 0.8333, 0.3372], ["H", 0.0, 0.3333, 0.3372], ["Si", 0.0042, 0.4996, 0.0001], ["Si", 0.1704, 0.8313, 0.0007], ["Si", 0.997, 0.003, 0.9994], ["Si", 0.1705, 0.3347, 0.0022], ["Si", 0.3341, 0.6651, 0.0009], ["Si", 0.3294, 0.1645, 0.0026], ["Si", 0.511, 0.5042, 0.0006], ["Si", 0.6673, 0.8352, 0.9984], ["Si", 0.4998, 0.9993, 0.001], ["Si", 0.6597, 0.3235, 0.0008], ["Si", 0.8407, 0.6783, 0.9988], ["Si", 0.8368, 0.1697, 0.0013], ["C", 0.1671, 0.6644, 0.0144], ["C", 0.3347, 0.9998, 0.0145], ["C", 0.1639, 0.1668, 0.0145], ["C", 0.3398, 0.5011, 0.0139], ["C", 0.4992, 0.8324, 0.0129], ["C", 0.4999, 0.3318, 0.0143], ["C", 0.6726, 0.6721, 0.0136], ["C", 0.8323, 0.0006, 0.0139], ["C", 0.6671, 0.1649, 0.0144], ["C", 0.8322, 0.4988, 0.0102], ["C", 0.0053, 0.8387, 0.0134], ["C", 0.0039, 0.3359, 0.0145], ["Si", 0.1666, 0.6661, 0.0546], ["Si", 0.3335, 0.9997, 0.0547], ["Si", 0.1653, 0.1663, 0.0548], ["Si", 0.3349, 0.5004, 0.0545], ["Si", 0.4998, 0.8329, 0.054], ["Si", 0.5, 0.333, 0.0547], ["Si", 0.6682, 0.6684, 0.054], ["Si", 0.833, 0.9995, 0.0542], ["Si", 0.6663, 0.1661, 0.0547], ["Si", 0.8329, 0.4998, 0.0534], ["Si", 0.0006, 0.8347, 0.054], ["Si", 0.0009, 0.3339, 0.0548], ["C", 0.1667, 0.5, 0.0678], ["C", 0.3333, 0.8333, 0.0678], ["C", 0.1667, 1.0, 0.0678], ["C", 0.3333, 0.3333, 0.0678], ["C", 0.5, 0.6667, 0.0678], ["C", 0.5, 0.1667, 0.0678], ["C", 0.6667, 0.5, 0.0678], ["C", 0.8333, 0.8333, 0.0678], ["C", 0.6667, 1.0, 0.0678], ["C", 0.8333, 0.3333, 0.0678], ["C", 0.0, 0.6667, 0.0678], ["C", 0.0, 0.1667, 0.0678], ["Si", 0.1667, 0.5, 0.1086], ["Si", 0.3333, 0.8333, 0.1086], ["Si", 0.1667, 1.0, 0.1086], ["Si", 0.3333, 0.3333, 0.1086], ["Si", 0.5, 0.6667, 0.1086], ["Si", 0.5, 0.1667, 0.1086], ["Si", 0.6667, 0.5, 0.1086], ["Si", 0.8333, 0.8333, 0.1086], ["Si", 0.6667, 1.0, 0.1086], ["Si", 0.8333, 0.3333, 0.1086], ["Si", 0.0, 0.6667, 0.1086], ["Si", 0.0, 0.1667, 0.1086], ["C", 0.1667, 0.6667, 0.1222], ["C", 0.3333, 0.0, 0.1222], ["C", 0.1667, 0.1667, 0.1222], ["C", 0.3333, 0.5, 0.1222], ["C", 0.5, 0.8333, 0.1222], ["C", 0.5, 0.3333, 0.1222], ["C", 0.6667, 0.6667, 0.1222], ["C", 0.8333, 0.0, 0.1222], ["C", 0.6667, 0.1667, 0.1222], ["C", 0.8333, 0.5, 0.1222], ["C", 0.0, 0.8333, 0.1222], ["C", 0.0, 0.3333, 0.1222], ["Si", 0.1667, 0.6667, 0.1629], ["Si", 0.3333, 0.0, 0.1629], ["Si", 0.1667, 0.1667, 0.1629], ["Si", 0.3333, 0.5, 0.1629], ["Si", 0.5, 0.8333, 0.1629], ["Si", 0.5, 0.3333, 0.1629], ["Si", 0.6667, 0.6667, 0.1629], ["Si", 0.8333, 0.0, 0.1629], ["Si", 0.6667, 0.1667, 0.1629], ["Si", 0.8333, 0.5, 0.1629], ["Si", 0.0, 0.8333, 0.1629], ["Si", 0.0, 0.3333, 0.1629], ["C", 1.0, 0.5, 0.1764], ["C", 0.1667, 0.8333, 0.1764], ["C", 0.0, 0.0, 0.1764], ["C", 0.1667, 0.3333, 0.1764], ["C", 0.3333, 0.6667, 0.1764], ["C", 0.3333, 0.1667, 0.1764], ["C", 0.5, 0.5, 0.1764], ["C", 0.6667, 0.8333, 0.1764], ["C", 0.5, 1.0, 0.1764], ["C", 0.6667, 0.3333, 0.1764], ["C", 0.8333, 0.6667, 0.1764], ["C", 0.8333, 0.1667, 0.1764], ["Si", 1.0, 0.5, 0.2172], ["Si", 0.1667, 0.8333, 0.2172], ["Si", 0.0, 0.0, 0.2172], ["Si", 0.1667, 0.3333, 0.2172], ["Si", 0.3333, 0.6667, 0.2172], ["Si", 0.3333, 0.1667, 0.2172], ["Si", 0.5, 0.5, 0.2172], ["Si", 0.6667, 0.8333, 0.2172], ["Si", 0.5, 1.0, 0.2172], ["Si", 0.6667, 0.3333, 0.2172], ["Si", 0.8333, 0.6667, 0.2172], ["Si", 0.8333, 0.1667, 0.2172], ["C", 0.1667, 0.6667, 0.2308], ["C", 0.3333, 0.0, 0.2308], ["C", 0.1667, 0.1667, 0.2308], ["C", 0.3333, 0.5, 0.2308], ["C", 0.5, 0.8333, 0.2308], ["C", 0.5, 0.3333, 0.2308], ["C", 0.6667, 0.6667, 0.2308], ["C", 0.8333, 0.0, 0.2308], ["C", 0.6667, 0.1667, 0.2308], ["C", 0.8333, 0.5, 0.2308], ["C", 0.0, 0.8333, 0.2308], ["C", 0.0, 0.3333, 0.2308], ["H", 0.1667, 0.6667, 0.2539], ["H", 0.3333, 0.0, 0.2539], ["H", 0.1667, 0.1667, 0.2539], ["H", 0.3333, 0.5, 0.2539], ["H", 0.5, 0.8333, 0.2539], ["H", 0.5, 0.3333, 0.2539], ["H", 0.6667, 0.6667, 0.2539], ["H", 0.8333, 0.0, 0.2539], ["H", 0.6667, 0.1667, 0.2539], ["H", 0.8333, 0.5, 0.2539], ["H", 0.0, 0.8333, 0.2539], ["H", 0.0, 0.3333, 0.2539], ["Sm", 0.7967, 0.2861, 0.8816], ["Sm", 0.7562, 0.8142, 0.807], ["O", 0.8408, 0.664, 0.6262], ["O", 0.7384, 0.1295, 0.6822], ["Sm", 0.8073, 0.0287, 0.9358], ["O", 0.4623, 0.4923, 0.6249], ["O", 0.7942, 0.7794, 0.6769], ["O", 0.5886, 0.7322, 0.8655], ["Sm", 0.7554, 0.509, 0.938], ["Sm", 0.2134, 0.5004, 0.6572], ["Sm", 0.3695, 0.8869, 0.8137], ["O", 0.1895, 0.1894, 0.8445], ["Sm", 0.8236, 0.8068, 0.726], ["Si", 0.5896, 0.2325, 0.8298], ["Sm", 0.4038, 0.7459, 0.7301], ["O", 0.0824, 0.9655, 0.7418], ["O", 0.8782, 0.9873, 0.7707], ["O", 0.8901, 0.5163, 0.9014], ["Sm", 0.8087, 0.3348, 0.6557], ["O", 0.2353, 0.9813, 0.834], ["O", 0.8208, 0.2157, 0.7376], ["O", 0.6676, 0.8441, 0.9638], ["O", 0.1454, 0.7242, 0.8062], ["O", 0.3619, 0.8937, 0.7631], ["Si", 0.567, 0.3373, 0.7141], ["O", 0.8447, 0.1871, 0.967], ["O", 0.7635, 0.3525, 0.8309], ["O", 0.1509, 0.0922, 0.793], ["O", 0.4287, 0.1352, 0.9235], ["O", 0.504, 0.0089, 0.9654], ["O", 0.8609, 0.7, 0.9639], ["O", 0.503, 0.7632, 0.8146], ["Sm", 0.3292, 0.0902, 0.8778], ["O", 0.0107, 0.488, 0.6272], ["O", 0.9535, 0.9339, 0.8327], ["O", 0.5531, 0.1385, 0.8003], ["O", 0.8365, 0.1755, 0.626], ["O", 0.5361, 0.5026, 0.9661], ["O", 0.0287, 0.4965, 0.9638], ["Sm", 0.2965, 0.3539, 0.8056], ["Sm", 0.6404, 0.5649, 0.654], ["Si", 0.4634, 0.5138, 0.7461], ["Si", 0.0471, 0.0646, 0.7641], ["O", 0.3693, 0.5057, 0.845], ["O", 0.1099, 0.3833, 0.7973], ["O", 0.2863, 0.3338, 0.6721], ["Sm", 0.5958, 0.5265, 0.8618], ["O", 0.5719, 0.436, 0.9059], ["O", 0.5223, 0.0245, 0.6253], ["O", 0.3265, 0.6735, 0.625], ["Sm", 0.1501, 0.968, 0.939], ["O", 0.017, 0.483, 0.6872], ["O", 0.1772, 0.875, 0.8968], ["Sm", 0.1337, 0.647, 0.8929], ["O", 0.1809, 0.8248, 0.9662], ["O", 0.8896, 0.036, 0.707], ["O", 0.7422, 0.6194, 0.8256], ["Sm", 0.0476, 0.3954, 0.7509], ["O", 0.1281, 0.2232, 0.749], ["Si", 0.0636, 0.6384, 0.7026], ["Sm", 0.8149, 0.9899, 0.6547], ["O", 0.8399, 0.7119, 0.771], ["O", 0.9042, 0.1585, 0.892], ["O", 0.3792, 0.6885, 0.6838], ["O", 0.5531, 0.1302, 0.858], ["O", 0.1905, 0.4883, 0.918], ["O", 0.2092, 0.1765, 0.906], ["Sm", 0.0156, 0.8272, 0.6561], ["O", 0.6539, 0.8185, 0.627], ["O", 0.6519, 0.3555, 0.7436], ["O", 0.1524, 0.2949, 0.626], ["O", 0.4993, 0.3193, 0.8309], ["O", 0.4581, 0.4064, 0.7198], ["Sm", 0.1249, 0.2972, 0.8799], ["O", 0.1847, 0.8414, 0.6254], ["O", 0.4452, 0.1625, 0.7132], ["O", 0.6596, 0.4044, 0.6855], ["Si", 0.557, 0.141, 0.943], ["O", 0.9868, 0.9874, 0.6248], ["Sm", 0.3753, 0.8594, 0.6539], ["O", 0.0354, 0.4394, 0.865], ["Si", 0.2195, 0.2114, 0.6463], ["O", 0.1804, 0.3538, 0.9656], ["O", 0.6338, 0.2936, 0.9638], ["O", 0.3109, 0.5111, 0.7471], ["Si", 0.1205, 0.0341, 0.8273], ["O", 0.13, 0.0722, 0.6688], ["Sm", 0.0746, 0.7519, 0.7636], ["Sm", 0.0199, 0.4987, 0.8197], ["O", 0.9417, 0.6765, 0.7128], ["O", 0.9918, 0.0129, 0.9639], ["Si", 0.1749, 0.4958, 0.9525], ["O", 0.6779, 0.1509, 0.9211], ["O", 0.9353, 0.4993, 0.7746], ["O", 0.6638, 0.3627, 0.626], ["O", 0.3119, 0.16, 0.9679], ["Si", 0.4449, 0.6869, 0.8466], ["Sm", 0.5638, 0.1106, 0.7522], ["Sm", 0.3792, 0.3383, 0.9363], ["O", 0.3243, 0.7291, 0.8568], ["Si", 0.7749, 0.0892, 0.7139], ["O", 0.3144, 0.6395, 0.9653], ["Sm", 0.2335, 0.1729, 0.711], ["Sm", 0.7219, 0.4837, 0.7868], ["O", 0.6187, 0.9598, 0.7263], ["O", 0.1492, 0.6355, 0.7318], ["O", 0.4933, 0.4589, 0.7763], ["O", 0.1719, 0.7779, 0.6829], ["O", 0.5833, 0.6786, 0.7385], ["O", 0.3184, 0.172, 0.6262]]}, "definitions": "The barrier for holes is the channel's valence edge less the insulator's, and that for electrons is the insulator's conduction edge less the channel's. By our own rule, the glass's valence edge passes over one filled level for every 20 anions, which in oxides usually puts it 0.2 to 0.7 eV under the highest, and with nitrogen can put it further. Its conduction edge passes over up to as many empty levels that are spread over fewer than ten atoms.", "run_times": ["r²SCAN and HSE06 on the channel's crystal in our DFT code (8 atoms): 8 s on 16 vCPUs (Intel Xeon).", "melt, quench and vibrations of the glass with PET-MAD, 6 runs (98 atoms): 965 to 2,039 s each on 4 vCPUs (AMD EPYC, Intel Xeon).", "r²SCAN relaxation of the glass in our DFT code, 6 runs (98 atoms): 148 to 1,023 s each on 16 vCPUs (Intel Xeon).", "levels of the glass in our DFT code, once with HSE06 and twice with dielectric-dependent PBE0, 6 runs (98 atoms): 251 to 638 s each on 16 vCPUs (Intel Xeon).", "melt and quench of the insulator on the channel with PET-MAD, 10 runs (278 atoms): 823 to 2,029 s each on 16 vCPUs (AMD EPYC, Intel Xeon).", "r²SCAN relaxation of the stack in our DFT code, 10 runs (374 atoms): 211 to 710 s each on 16 vCPUs (Intel Xeon)."]}